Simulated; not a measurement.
{"step": "HfI4* + H* → HfI3* + HI*", "face": "HfSi(210)", "about": "Part of a network of reactions for the thermal atomic layer deposition of HfSi on itself. The slab was cut from the crystal at rev-vdW-DF2's lattice (a = 6.878, b = 3.778, c = 5.234 Å), and is 6.0 Å thick, with its lowest 42% of atoms held and Si outermost. In rev-vdW-DF2 it had the lowest surface energy of 39 endings of 9 low-index faces that aren't polar, each in its smallest cell, at chemical potentials midway between those of the film's equilibria with its two neighbouring solids. In rev-vdW-DF2's tests of this slab with Cl, CO and an adatom, a finer k-mesh than the energies' moved an energy of adsorption by up to 0.004 eV (0.2%), a wider cell (where the site was the same) by 0.009 eV (0.5%), and more held layers by 0.07 eV (4.1%), where the percentages are of those energies' mean size.", "method": "Plane-wave PAW DFT in our DFT code. rev-vdW-DF2 made the structures and vibrations, from starts that learned potentials proposed, and r²SCAN+rVV10, optB88-vdW and RPBE are single points on those structures. optB88-vdW is close kin to rev-vdW-DF2, so their agreement shows little, and RPBE has no dispersion, so it binds large fragments too weakly. A star marks what is adsorbed. Each fragment is alone in its cell on a clean face, where a film that grows is crowded and rough. Energies are electronic, with no zero-point energy unless they say so. The slab is Hf24Si24, with its lowest 20 atoms held, in a cell of 1.07 nm² by 22.5 Å, with a dipole correction. Its k-mesh is 2×2 shifted for structures and 3×3 for energies, which are extrapolated from a Gaussian smearing of 0.2 eV. Each energy had a search for lower electronic states. rev-vdW-DF2's also tested for a magnet, and the other methods have spin only where it found one. Wavenumbers are with the slab held still, so by the reduced mass the stretch of a bond to one of its atoms is too low, by up to about half where that atom is much the lighter. Reactants and products are each at their lowest found, and apart, from runs that aren't among those timed here. For a metal complex that any cycle doses, a whole silane, H2, O2, O3 and N2O, that is only among the forms in which it lands from the gas. Atoms count as bonded within 1.22 times the sum of their covalent radii plus 0.1 Å, and hollows of different stacking aren't told apart.", "search": "The learned potential PET-MAD began 36 scans and 80 guesses with the bonds half made, and refined the lowest, which it also tried at 24 other places. Another learned potential climbed from 32 copies of the lowest tops. DFT tried 1 of the lowest paths, and a lower one may exist. Moves between sites and conformers are taken to be faster than the step. One calculator jumped between all these structures, which is the likely cause of any warning on its trajectory's energy.", "known_errors": ["Against 15 barriers of small molecules on Ru, Rh, Ir and NiAl, derived from measurements (three are those of functionals that match molecular beams, one of them RPBE), the mean absolute error was 0.41 eV (46% of the mean size) in rev-vdW-DF2, 0.50 (55%) in r²SCAN+rVV10, 0.35 (39%) in optB88-vdW and 0.16 (18%) in RPBE. On average rev-vdW-DF2 put the 7 from the gas 0.56 eV (77%) too low, the 5 splittings on the surface 0.29 eV (31%) too low and the 3 recombinations 0.28 eV (22%) too high. In rev-vdW-DF2, 29 differences between them of over 0.2 eV (0.87 on average) were 58% off, and 86% had the right sign. So rev-vdW-DF2 missed our pass mark (0.2 eV and 25%, with differences under 50% off and 85% right in sign). RPBE met it. Trends between faces are barely tested. No measured case had a halogen, a precursor or a large ligand, or was on Mo or a silicide.", "In all 26 whole reactions that were checked against tabulated enthalpies (of metal halides, carbonyls and RuO₄), all four methods put the way from the gaseous precursor to the film too far uphill, by a mean 1.6 to 1.9 eV a molecule (47% to 57% of the mean size). Their spread doesn't show this error, and how it's shared among the steps is unknown.", "A random 162 steps were searched again on PET-MAD alone, about three times as hard and from another seed. In rev-vdW-DF2 its top was over 0.1 eV lower (about 14% of a typical barrier) in 24, and that much higher in 11. Only 10 of the lower ones were converged saddles that lead to the products, and those were at most 0.5 eV lower.", "As a test of the program alone, VASP made r²SCAN+rVV10 single points on the same structures for 1099 steps of smaller fragments without spin. Its barriers differed from our DFT code's by a mean 0.004 eV (0.6% of their mean size), and by at most 0.03."], "outcome": "The top is a saddle that was converged on DFT's forces, with a negative curvature along its mode. DFT relaxations from its two sides gave the structures before and after it. Those could stop at 0.05 eV/Å, so either may be a shelf and no true minimum.", "top_above_the_reactants_eV": {"r²SCAN+rVV10": 2.11, "optB88-vdW": 1.99, "RPBE": 1.88}, "reaction_energy_eV": {"rev-vdW-DF2": 1.35, "r²SCAN+rVV10": 1.42, "optB88-vdW": 1.39, "RPBE": 1.09, "range": "0.33 eV, 25% of their mean size (0.07 eV without RPBE)", "signs": "agree"}, "rates": {"about": "By transition-state theory, at kT/h over the highest in free energy of the top and the two sides, with no tunnelling, diffusion or count of equivalent paths. Where two fragments meet, a constant is per site, and is to be multiplied by both coverages. The adsorbate's atoms vibrate harmonically on a rigid slab, with imaginary modes and those under 50 cm⁻¹ raised to that, which understates the entropy of what is loosely bound.", "°C": [200, 300, 400], "forward": {"rev-vdW-DF2_zero_point_change_to_the_top_eV": -0.07, "rev-vdW-DF2_prefactor_over_the_top_at_300_°C_per_s": "1.2e+13", "log10_rate_constant_per_s": {"rev-vdW-DF2": [-7.4, -3.7, -1.2], "r²SCAN+rVV10": [-8.8, -4.9, -2.2], "optB88-vdW": [-7.5, -3.8, -1.3], "RPBE": [-6.3, -2.9, -0.5], "range": [2.5, 2.0, 1.7], "range_without_RPBE": [1.4, 1.2, 1.0]}}, "backward": {"rev-vdW-DF2_zero_point_change_to_the_top_eV": -0.06, "rev-vdW-DF2_prefactor_over_the_top_at_300_°C_per_s": "2.8e+12", "log10_rate_constant_per_s": {"rev-vdW-DF2": [6.4, 7.5, 8.2], "r²SCAN+rVV10": [5.7, 6.9, 7.7], "optB88-vdW": [6.7, 7.7, 8.4], "RPBE": [4.6, 6.0, 7.0], "range": [2.1, 1.7, 1.4], "range_without_RPBE": [1.0, 0.8, 0.7]}}}, "in_rev-vdW-DF2": {"apart": {"HfI4*": "Hf to 2 Hf and 2 Si; I to 1 Hf (×3); I to 2 Hf", "H*": "H to 2 Hf", "HfI3*": "Hf to 3 Hf and 2 Si; I to 1 Hf (×3)", "HI*": "I to 1 Hf"}, "along_the_path": {"before": {"eV_against_the_top_on_the_structures_mesh": -1.62, "parting_Hf1–I4_Å": 3.05, "forming_I4–H6_Å": 3.14, "bonded": "Hf to 1 Hf and 2 Si; I to 1 Hf (×3); I to 2 Hf"}, "top": {"eV_against_the_top_on_the_structures_mesh": 0.0, "parting_Hf1–I4_Å": 3.04, "forming_I4–H6_Å": 1.79, "bonded": "Hf to 2 Hf and 2 Si; I to 1 Hf (×3); I to 2 Hf and 1 Si"}, "after": {"eV_against_the_top_on_the_structures_mesh": -0.63, "parting_Hf1–I4_Å": 6.07, "forming_I4–H6_Å": 1.66, "bonded": "Hf to 3 Hf and 2 Si; I to 1 Hf (×3); I to 2 Hf"}}, "at_the_top": {"bonds_to_the_slab_Å": {"Hf1–Si(s)": [2.56, 2.86], "Hf1–Hf(s)": [3.24, 3.69], "I2–Hf(s)": [2.97], "I3–Hf(s)": [2.99], "I4–Si(s)": [3.13], "I4–Hf(s)": [3.36, 3.58], "I5–Hf(s)": [3.03]}, "own_bonds_Å": {"Hf1–I2": 2.86, "Hf1–I3": 2.88, "Hf1–I4": 3.04, "Hf1–I5": 2.98, "I4–H6": 1.79}, "bader_charge_e": -0.41, "bader_charges_e": {"Hf1": 1.5, "I2": -0.54, "I3": -0.56, "I4": -0.1, "I5": -0.54, "H6": -0.16}, "work_function_eV": {"clean": 4.4, "with_it": 4.33}, "d_band_centre_of_the_bonded_atoms_when_clean_eV": 1.39, "largest_move_of_a_slab_atom_Å": 0.28, "wavenumbers_cm-1": "459i 26 31 37 50 56 65 70 79 84 88 100 106 124 144 153 318 1318", "structure_Å": "Hf1 0.00 0.00 1.79; I2 2.45 -1.18 2.68; I3 0.81 2.64 2.61; I4 -2.70 1.28 2.34; I5 -1.58 -2.39 2.61; H6 -2.09 0.33 3.73; Si(s) 0.96 0.69 -0.81; Hf(s) -1.77 0.71 -0.84; Hf(s) 2.74 -1.36 -0.27; Si(s) 0.02 -1.50 -0.28; Hf(s) 0.38 3.24 -0.28; Hf(s) -4.78 2.11 -0.45; Si(s) -2.41 3.27 -0.05; Hf(s) -2.41 -2.57 -0.30"}}, "run_times": ["a search for a fragment's poses with the learned potential PET-MAD (53 atoms): 503 s on 16 vCPUs (AMD EPYC).", "a search for a step's saddles with the learned potential PET-MAD (54 atoms): 1,696 s on 16 vCPUs (Intel Xeon).", "rev-vdW-DF2 search for a saddle and its ends in our DFT code, with the learned potential PET-MAD choosing the steps, 2 runs (54 atoms): 419 to 580 s each on 16 vCPUs (AMD EPYC, Intel Xeon).", "rev-vdW-DF2 relaxation of a slab in our DFT code (48 atoms): 69 s on 16 vCPUs (Intel Xeon).", "rev-vdW-DF2 single point on a slab in our DFT code, with a search for lower electronic states, 3 runs (48 to 54 atoms): 25 to 248 s each on 16 vCPUs (Intel Xeon).", "r²SCAN+rVV10 single point on a slab in our DFT code, with a search for lower electronic states, 2 runs (48 to 54 atoms): 90 to 190 s each on 16 vCPUs (AMD EPYC).", "optB88-vdW single point on a slab in our DFT code, with a search for lower electronic states, 2 runs (48 to 54 atoms): 50 to 82 s each on 16 vCPUs (AMD EPYC, Intel Xeon).", "RPBE single point on a slab in our DFT code, with a search for lower electronic states, 2 runs (48 to 54 atoms): 24 to 61 s each on 16 vCPUs (AMD EPYC, Intel Xeon).", "searches for saddles and their ends with a learned potential, and not DFT (54 atoms): 22 s on one shared H100.", "rev-vdW-DF2 force constants of an adsorbate by finite differences in our DFT code (54 atoms): 372 s on 16 vCPUs (AMD EPYC)."]}